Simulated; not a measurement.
{"formula": "CoPaO4", "space_group": "P4/nbm", "property": "altermagnetism and spin splitting", "method": {"name": "r²SCAN+U (U = 2.3 eV on Co)", "program": "dft", "known_error": "Its classing of a given order agreed with a second analysis for all 137 antiferromagnets in our tests, so it is as sure as the calculated order and structure."}, "notes": ["In the calculated order, spins are opposed in all of the Co–Co pairs at 3.77 Å and in none at 4.98 Å. The real crystal's pattern can be another.", "The values leave out spin–orbit coupling.", "The remaining notes are on the crystal's structure and ground state.", "Few compounds of Pa have been made, so a missing competing phase is likelier than usual.", "In our tests on oxides, the gap in r²SCAN with a U missed measured ones by 0.5 eV on average, and was about as often too wide as too narrow.", "r²SCAN+U can choose the wrong magnetic order, or give one to a crystal that really has none."], "values": {"is_altermagnet": false, "largest_spin_moment_within_a_sphere_μB": 2.91}, "structure": {"origin_choice": 2, "cell": {"a": 5.326, "c": 4.983}, "sites": [["Co", "2c", 0.75, 0.25, 0], ["Pa", "2b", 0.25, 0.25, 0.5], ["O", "8m", 0.0653, 0.9347, 0.2576]], "relaxed_in": "r²SCAN+U (U = 2.3 eV on Co)", "starting_structure": "a calculated one from the Alexandria database"}, "ground_state": {"method": "r²SCAN+U", "program": "dft", "energy_above_hull_meV_per_atom": 87, "magnetic_order": "antiferromagnetic"}, "notes_on_the_results": {"notes": ["It isn't an altermagnet, since an inversion takes one spin's atoms to the other's, which makes the two spins' bands the same at every k-point. None of the orders that were searched is one."]}}